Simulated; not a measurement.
{"formula": "CsNa2AuO2", "space_group": "Pnnm", "property": "relaxed structure and formation energy", "method": {"name": "r²SCAN", "program": "dft", "known_error": "On oxides and halides in our tests, it missed measured formation enthalpies by 0.07 eV per atom and volumes by 1% on average. Its competing phases and elements may have used any of our builds. Put on one zero, their energies agreed within 0.13 meV per atom in nine of ten, but about one magnetic run in fifty ended in another state."}, "notes": ["A learned potential took the relaxation's first steps, and DFT finished it. No distortion of lower symmetry was looked for, except any that an order of spins or orbitals brings, so the crystal may be unstable against one.", "The values with spin–orbit coupling rest on a further run, with no atom moved. All the others leave it out.", "The hull is built from a list of measured and predicted phases of these elements, in the same method. Most of those were relaxed by a learned potential and then loosely by DFT, which in a few left the potential's cell as it was.", "In our tests the cohesive energies of 22 transition metals missed by 0.4 eV per atom on average, and a compound carries its elements' errors in proportion.", "The formation energy is relative to bcc Cs, bcc Na, fcc Au and O₂ molecules.", "Our list of phases has no other structure of this formula, so none was compared.", "In our tests on compounds of Rh, Ir, Pd, Pt or Au with oxygen or a halogen, the gap in r²SCAN was typically 30 to 50% narrower than HSE06's, which may itself be too wide.", "With spin–orbit coupling a gap in r²SCAN is usually too narrow, so it needn't be nearer the real one than the gap without."], "values": {"formation_energy_eV_per_atom": -1.181, "energy_above_hull_meV_per_atom": 0, "cohesive_energy_eV_per_atom": 3.17, "band_gap_eV": 2.32, "gap_is_direct": true, "least_direct_gap_eV": 2.32, "density_g_per_cm3": 5.67, "volume_Å3_per_atom": 19.92, "magnetic_order": "none", "formation_energy_with_spin_orbit_eV_per_atom": -1.181, "band_gap_with_spin_orbit_eV": 2.11, "least_direct_gap_with_spin_orbit_eV": 2.13, "dimensions_of_bonding": 3, "is_polar": false, "nearest_neighbours_Å": {"Au–O": 2.01, "Na–O": 2.26, "Cs–O": 3.2}, "neighbours": {"Cs": "6 O (4 at 3.20 and 2 at 3.46 Å) and 6 Na (4 at 3.45 and 2 at 3.50 Å)", "Na": "3 O (1 at 2.26 and 2 at 2.33 Å) [NaO₃ trigonal plane]", "Au": "2 O at 2.01 Å (180° apart)", "O": "1 Au at 2.01 Å, 3 Na (1 at 2.26 and 2 at 2.33 Å) and 3 Cs (2 at 3.20 and 1 at 3.46 Å)"}, "shortest_distances_of_other_pairs_Å": {"Na–Au": 3.02, "Cs–Au": 3.58, "Na–Na": 3.62}, "lowest_mixture_of_other_formulas": [{"formula": "Na3AuO2", "space_group": "P4_2/mnm", "share_of_atoms": 0.667, "formation_energy_eV_per_atom": -1.201, "structure_is_from": "the Materials Project"}, {"formula": "Cs3AuO2", "space_group": "P2_1/c", "share_of_atoms": 0.333, "formation_energy_eV_per_atom": -1.136, "structure_is_from": "the Materials Project"}], "energy_above_that_mixture_meV_per_atom": -2}, "structure": {"cell": {"a": 5.838, "b": 9.883, "c": 4.143}, "sites": [["Cs", "2a", 0, 0, 0], ["Na", "4g", 0.4665, 0.2217, 0], ["Au", "2c", 0, 0.5, 0], ["O", "4g", 0.1937, 0.6686, 0]], "relaxed_in": "r²SCAN", "before_relaxation": {"source": "a calculated one, made by putting other elements into a structure from the Materials Project or the Crystallography Open Database and relaxing it with the learned potential PET-OMat", "space_group": "Pnnm", "cell": {"a": 5.883, "b": 10.231, "c": 4.182}, "sites": [["Cs", "2a", 0, 0, 0], ["Na", "4g", 0.4693, 0.221, 0], ["Au", "2c", 0, 0.5, 0], ["O", "4g", 0.1922, 0.665, 0]]}}, "notes_on_the_results": {"notes": ["Through its 3 O, Na shares corners with 6 Na (Na–O–Na 104 to 125°). That count leaves out Cs and Au.", "The relaxed crystal is itself among the listed phases, one from Alexandria.", "No moments survive from a start with parallel spins.", "The band gap is direct, at the zone-boundary point k = (0, 0.5, 0.5). The conduction bands are as low at a point near k = (0, 0, 0.48), to within 0.01 eV. Here k is in the reciprocal axes of the conventional cell."]}, "run_times": {"relaxation_and_ground_state": ["r²SCAN single point, 3 runs (12 atoms): from 7 s (24 k-points) to 16 s (40 k-points, spin-polarised) on 4 vCPUs, summing to 37 s.", "r²SCAN relaxation (12 atoms, 40 k-points, 5 steps): 12 s on 4 vCPUs (AMD EPYC).", "r²SCAN single point with band energies (12 atoms, 40 k-points, bands at 80 k-points): 8 s on 16 vCPUs (AMD EPYC).", "r²SCAN single point with band energies, 2 runs (12 atoms, 40 k-points): 20 s (bands at 10 k-points) and 28 s (bands at 30 k-points) on 4 vCPUs (Intel Xeon).", "r²SCAN+SOC single point with band energies, 2 runs (12 atoms, 24 k-points): 6 s (bands at 13 k-points) and 9 s (with a search for the band edges over many further k-points) on 16 vCPUs (AMD EPYC).", "Together these used 13 vCPU-minutes."]}}